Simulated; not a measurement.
{"material": "amorphous Zr₀.₈La₀.₂O₁.₉ on monolayer WSe₂", "family": "amorphous insulators on monolayer channels", "design": {"channel": "WSe2", "host": "Zr", "guest": "La", "share": 0.2, "nitrogen": 0}, "what": "band alignment of amorphous Zr₀.₈La₀.₂O₁.₉ and monolayer WSe₂, as the mean of 16 stacks", "method": "A stack is periodic, with one perfect trigonal prismatic sheet of 12 formula units between the two faces of a film of the insulator. The film was melted and quenched alone by the learned potential PET-MAD, with every mass set to 25 u, and four hydrogens on each face, which extra anions balance (two H₂O in an oxide). Restraints kept it within 21 Å, the anions apart, and each hydrogen on an anion near its face. That potential, with D3's dispersion, laid the sheet on the film and set the stack's height. Then r²SCAN+rVV10 relaxed its atoms for up to about eight steps at Γ, and r²SCAN at one other k-point lined up the sheet and the film's middle by the potentials at their atoms. The insulator's edges are medians over 6 cells of the glass alone, which PET-MAD quenched and r²SCAN relaxed. They are from PBE0 with 1/ε∞ of exact exchange, in one snapshot of PET-MAD's zero-point and 300 K vibrations. The sheet is cut from the 2H crystal, as r²SCAN+rVV10 relaxes that. Its edges are the free sheet's in HSE06, each moved as spin–orbit coupling moves r²SCAN's. The code is our DFT code, but for the crystal, the spin–orbit shifts and the glass's ε∞, which are VASP's. The optical permittivity is from r²SCAN in VASP.", "check_against_measurements": {"summary": "This method failed its check, against 20 barriers for holes by photoemission on MoS₂ and WS₂ of one or more layers. A change of insulator was 1.31 eV off (root mean square), where 0.5 was allowed and predicting no change gives 1.28. The values were 1.0 eV off, and the worst, one each of TiO₂ and ZnO, 2.5 eV. Three changes of channel on silica were 0.95 eV off, against 0.57. Six conduction edges by internal photoemission were from 0.4 eV too low to 1.4 eV too high. These figures are from before hydrogen was tethered to the anions in the melt. The channel's gap, which the barrier for electrons subtracts, is unchecked, as are the density, the permittivity and the bonds.", "properties": {}}, "caveats": ["The barriers rest on the dipoles of the film's faces, which the potential and the assumed amount of hydrogen set, and the standard errors leave that out. The potential feels no long-range field, and nothing keeps a film unpolarised. So a stack's barriers are for the film's middle, between faces whose own can differ by 2 eV. An insulator that is grown on a sheet may meet it quite differently, and its screening of the sheet's gap isn't included.", "A stack has a gap if r²SCAN gives it over 0.3 eV at its one k-point. The others are averaged in, and the mean is unsound if they are the majority.", "By our own rule, a cell is partly crystallised if its cations' strongest Bragg peak is over half a perfect crystal's. Glassy ones have 0.15 to 0.4 of it, and some lie between.", "The hybrid's gaps of these glasses can miss those of real films by about 2 eV either way. Silica's is 9.9 eV against a measured 8.9 (Afanas'ev and Stesmans, 2000).", "The quick quench leaves defects in some films, such as molecules of water, or silicon with under four anions."], "percent_of_stacks_with_a_gap": 100.0, "channel_gap_ev": 1.763, "values": {"electron_barrier_ev": 1.833, "hole_barrier_ev": 2.112, "insulator_gap_ev": 5.708, "density_g_cm3": 5.464, "optical_permittivity": 4.407}, "standard_errors_of_sampling": {"electron_barrier_ev": 0.086, "hole_barrier_ev": 0.093, "insulator_gap_ev": 0.066, "density_g_cm3": 0.045, "optical_permittivity": 0.038}, "standard_deviation_between_stacks_ev": 0.283, "with_the_glass_edges_from": {"r2scan": {"electron_barrier_ev": 1.314, "hole_barrier_ev": 1.28}, "hse06": {"electron_barrier_ev": 1.676, "hole_barrier_ev": 1.988}, "dielectric_dependent_pbe0_at_rest": {"electron_barrier_ev": 1.975, "hole_barrier_ev": 2.264}}, "partly_crystallised_but_counted_with_the_rest": {"stacks": "0 of 16", "cells_of_the_glass": "3 of 6"}, "estimate_for_four_sheets": {"how": "No such stack was calculated. Four free sheets' edges are placed by the potentials at their outermost sheet's atoms, in the monolayer's line-up. They are from a 6×6 k-mesh, which can widen the gap by about 0.1 eV.", "electron_barrier_ev": 1.949, "hole_barrier_ev": 2.169, "channel_gap_ev": 1.59}, "definitions": "The barrier for holes is the channel's valence edge less the insulator's, and that for electrons is the insulator's conduction edge less the channel's. By our own rule, the glass's valence edge passes over one filled level for every 20 anions, which in oxides usually puts it 0.2 to 0.7 eV under the highest, and with nitrogen can put it further. Its conduction edge passes over up to as many empty levels that are spread over fewer than ten atoms.", "run_times": ["r²SCAN and HSE06 on the channel in our DFT code, 2 runs (3 to 12 atoms): 24 to 45 s each on 16 vCPUs (AMD EPYC, Intel Xeon).", "melt, quench and vibrations of the glass with PET-MAD, 6 runs (87 atoms): 1,608 to 2,473 s each on 4 vCPUs (AMD EPYC).", "r²SCAN relaxation of the glass in our DFT code, 6 runs (87 atoms): 138 to 310 s each on 16 vCPUs (AMD EPYC, Intel Xeon).", "levels of the glass in our DFT code, once with HSE06 and twice with dielectric-dependent PBE0, 6 runs (87 atoms): 218 to 367 s each on 16 vCPUs (AMD EPYC, Intel Xeon).", "melt and quench of the film with PET-MAD, 16 runs (128 atoms): 1,091 to 3,009 s each on 4 vCPUs (AMD EPYC, Intel Xeon).", "relaxation of the sheet on the film with PET-MAD and D3, 16 runs (164 atoms): 235 to 775 s each on 4 vCPUs (AMD EPYC, Intel Xeon).", "r²SCAN+rVV10 relaxation of the stack in our DFT code, 16 runs (164 atoms): 88 to 210 s each on 16 vCPUs (AMD EPYC, Intel Xeon)."]}